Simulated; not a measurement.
{"material": "amorphous As₂₉Ge₂₈Se₄₃", "family": "infrared chalcogenide glasses", "design": {"base": "Se", "second": "Ge", "second_percent": 28, "third": "As", "third_percent": 29, "fourth": null, "fourth_percent": 0}, "nominal_atomic_percent": {"As": 29.0, "Ge": 28.0, "Se": 43.0}, "method": "One cell of this glass, which learned potentials quenched from the melt and DFT then relaxed. One cell's values scatter about the glass's. The melts were cooled under a load, which was chosen to bring six trial glasses near their measured densities. So fast a quench leaves more disorder than a real glass has, and the composition may really crystallise or unmix. VASP then calculated the cells in r²SCAN+rVV10 at one k-point, without spin. A cell counts as relaxed if no force is over 0.15 eV/Å. A learned potential proposes how the ions follow a strain or a field, and directions in which it slides are pinned. That can leave one cell's modulus a fifth too high. The moduli are Voigt's averages, an upper bound. Neighbours are counted within 0.4 Å of the sum of their covalent radii but not across four-membered rings, and their means are over the atoms. The mean bond length averages each kind of bond's median. The formation energy is from the elements' crystals and molecules, whose runs had their own cutoff and k-meshes, with no correction. The electrons' responses are plain r²SCAN's. The spectrum is of independent electrons on a finer mesh, with the empty bands raised by HSE06's shift. Tauc's line is fitted where α is 100,000 to 400,000 per cm. The index is at 1550 nm, from that spectrum alone. The index leaves out the defects' absorption, below the Tauc gap or under 0.25 eV in r²SCAN. A nearly gapless cell's index can be a fifth from the others'.", "check_against_measurements": {"summary": "Against measurements on chalcogenide films and glasses, this method's mean error, and its root-mean-square error in a change, were: density 3% low and 4% (32 cases, and 1 with no value); Young's modulus 14% low and 20% (32 cases); index 7% high and 11% (18 cases); dielectric constant κ 4% high and 24% (8 cases, and 2 with no value); Tauc gap 22% low and 29% (27 cases). Over amorphous materials of all sorts, they were 1% high and 2% for 50 bond lengths, and 1% high and 13% for 53 coordination numbers. Between like materials the Tauc gap did no better than predicting no change. There were too few cases to judge dielectric constant κ. No formation energy or thermal conductivity was compared.", "properties": {"density": {"bar": "met", "least_change_taken_as_resolved": "10%"}, "Young's modulus": {"bar": "missed, with an error in a change of 20%, against a bar of 13% and 44% for predicting no change", "least_change_taken_as_resolved": "22%"}, "refractive index": {"bar": "missed, with an error in a change of 11%, against a bar of 3.5% and 22% for predicting no change", "least_change_taken_as_resolved": "13%"}, "mean bond length": {"bar": "missed, with an error in a change of 2.7% among films, against a bar of 2% and 22% for predicting no change", "least_change_taken_as_resolved": "4%"}, "mean coordination number": {"bar": "missed, with an error in a change of 13% (15% among films), against a bar of 10% and 69% for predicting no change", "least_change_taken_as_resolved": "17%"}}, "failed": {"Tauc gap, between like materials": "an error in a change of 29%, against a bar of 9% and 24% for predicting no change"}}, "atoms_in_the_cell": {"As": 30, "Ge": 29, "Se": 44}, "density_g_per_cm3": 4.582, "youngs_modulus_gpa": 25.82, "mean_coordination": 2.835, "mean_bond_length_angstrom": 2.429, "formation_energy_ev_per_atom": -0.092, "bulk_modulus_gpa": 19.516, "shear_modulus_gpa": 10.09, "failures": [], "structure_from_the_learned_potential": {"cubic_cell_side_angstrom": 14.082, "positions_angstrom": {"As": [[7.203, 0.031, 7.593], [0.377, 11.916, 13.367], [5.662, 0.537, 5.715], [1.418, 3.203, 11.929], [1.784, 5.597, 11.794], [8.026, 12.056, 3.644], [4.363, 2.524, 6.434], [6.237, 7.581, 2.463], [10.194, 11.909, 2.514], [1.675, 4.632, 1.663], [13.721, 11.852, 1.68], [5.726, 12.153, 7.829], [3.868, 13.504, 7.03], [12.994, 2.468, 3.546], [12.558, 6.256, 0.572], [12.633, 5.939, 3.086], [1.882, 6.528, 0.037], [3.817, 1.407, 8.564], [3.568, 3.127, 1.108], [6.52, 11.442, 1.678], [12.432, 0.093, 3.93], [8.039, 7.867, 4.069], [1.256, 8.005, 5.148], [13.094, 9.447, 1.645], [5.765, 0.19, 11.237], [6.185, 1.542, 9.24], [10.697, 9.515, 2.486], [7.873, 13.161, 12.023], [0.27, 1.009, 0.929], [13.045, 1.605, 7.648]], "Ge": [[13.191, 8.336, 3.89], [9.289, 11.8, 0.105], [9.474, 0.969, 11.928], [13.123, 5.614, 9.619], [7.409, 10.046, 4.968], [10.613, 3.074, 3.696], [0.611, 6.028, 6.392], [1.939, 11.608, 2.499], [1.055, 10.895, 10.708], [13.626, 3.148, 5.812], [4.182, 8.842, 10.256], [10.76, 7.007, 11.8], [12.031, 9.482, 9.717], [2.436, 1.142, 2.132], [0.509, 13.65, 5.037], [9.844, 6.892, 8.834], [4.221, 5.608, 11.953], [12.248, 12.475, 12.478], [10.481, 13.263, 9.252], [1.599, 8.741, 7.539], [4.694, 6.315, 6.315], [0.371, 3.305, 0.086], [7.114, 7.301, 6.314], [11.394, 0.625, 6.097], [5.417, 4.189, 2.417], [6.77, 3.067, 13.51], [5.073, 9.75, 2.731], [7.546, 1.135, 2.785], [4.958, 12.245, 10.158]], "Se": [[5.714, 4.288, 7.261], [0.085, 10.33, 8.394], [7.752, 9.89, 0.372], [7.838, 9.419, 7.239], [10.341, 5.468, 3.576], [11.275, 0.366, 13.415], [10.591, 5.095, 10.304], [5.313, 6.755, 10.189], [5.057, 3.394, 11.841], [1.442, 11.474, 4.835], [9.985, 1.445, 9.661], [2.893, 9.548, 1.799], [10.621, 12.633, 6.975], [1.695, 4.132, 5.571], [5.011, 10.366, 4.984], [1.573, 6.553, 8.514], [12.993, 7.731, 11.441], [11.302, 9.395, 4.844], [11.017, 10.527, 13.051], [9.671, 2.246, 5.764], [4.261, 6.833, 13.987], [1.268, 0.04, 13.062], [0.512, 13.917, 7.398], [3.586, 13.166, 1.756], [13.537, 3.285, 10.602], [10.26, 6.838, 0.012], [12.169, 3.932, 0.123], [3.863, 9.443, 7.947], [4.571, 6.18, 3.585], [2.179, 8.855, 11.454], [6.327, 1.057, 0.565], [6.97, 4.983, 0.766], [11.671, 7.966, 7.833], [8.74, 11.911, 10.155], [12.652, 12.837, 10.163], [5.707, 10.317, 11.318], [9.689, 1.944, 1.883], [9.137, 8.316, 10.636], [6.766, 3.187, 3.998], [2.629, 12.678, 10.224], [12.499, 5.107, 6.634], [8.921, 3.168, 12.527], [2.158, 1.203, 4.483], [8.543, 5.653, 7.36]]}}, "structure_relaxed_by_dft": {"cubic_cell_side_angstrom": 14.157, "positions_angstrom": {"As": [[7.307, 14.096, 7.707], [0.328, 11.934, 13.501], [5.729, 0.518, 5.861], [1.303, 3.12, 12.084], [1.676, 5.525, 11.903], [7.951, 12.171, 3.572], [4.467, 2.496, 6.632], [6.207, 7.587, 2.467], [10.092, 12.208, 2.25], [1.731, 4.63, 1.723], [13.747, 11.933, 1.75], [5.802, 12.168, 7.867], [3.915, 13.57, 7.214], [13.123, 2.462, 3.655], [12.596, 6.284, 0.537], [12.605, 6.083, 3.054], [1.827, 6.496, 0.061], [3.986, 1.382, 8.793], [3.587, 3.097, 1.069], [6.416, 11.496, 1.647], [12.616, 0.087, 4.061], [8.04, 7.876, 4.018], [1.111, 8.077, 5.121], [13.076, 9.536, 1.597], [5.813, 14.125, 11.405], [6.372, 1.395, 9.46], [10.651, 9.758, 2.347], [8.083, 13.275, 12.126], [0.253, 0.968, 1.039], [13.108, 1.628, 7.762]], "Ge": [[13.09, 8.495, 3.888], [9.184, 11.72, 14.096], [9.623, 1.058, 12.007], [13.355, 5.451, 9.979], [7.491, 10.078, 4.934], [10.732, 3.031, 3.744], [0.511, 6.117, 6.465], [1.934, 11.687, 2.52], [1.091, 10.98, 10.778], [13.66, 3.202, 5.945], [4.13, 8.803, 10.178], [10.844, 7.155, 11.762], [12.163, 9.653, 9.611], [2.465, 1.137, 2.144], [0.653, 13.813, 5.13], [10.024, 7.027, 8.723], [4.133, 5.587, 11.988], [12.32, 12.593, 12.542], [10.607, 13.349, 9.336], [1.556, 8.894, 7.475], [4.809, 6.214, 6.39], [0.34, 3.283, 0.216], [7.192, 7.284, 6.305], [11.525, 0.587, 6.202], [5.421, 4.153, 2.421], [6.779, 3.079, 13.554], [5.054, 9.752, 2.776], [7.612, 1.074, 2.752], [5.079, 12.135, 10.196]], "Se": [[5.987, 4.228, 7.223], [0.13, 10.554, 8.366], [7.652, 9.935, 0.272], [7.887, 9.442, 7.224], [10.357, 5.421, 3.512], [11.361, 0.385, 13.538], [10.759, 5.234, 10.246], [5.136, 6.643, 10.103], [5.063, 3.393, 11.871], [1.568, 11.619, 4.885], [10.077, 1.46, 9.718], [2.859, 9.587, 1.874], [10.77, 12.642, 7.087], [1.685, 4.156, 5.873], [5.088, 10.477, 4.997], [1.447, 6.782, 8.537], [13.06, 7.905, 11.427], [11.234, 9.765, 4.722], [10.946, 10.652, 12.914], [9.78, 2.192, 5.82], [4.208, 6.871, 13.991], [1.196, 0.012, 13.192], [0.689, 0.02, 7.489], [3.592, 13.22, 1.719], [13.311, 3.194, 11.053], [10.32, 6.888, 14.053], [12.199, 3.925, 0.333], [3.846, 9.563, 7.912], [4.592, 6.146, 3.645], [2.152, 8.873, 11.422], [6.423, 1.039, 0.536], [7.014, 4.958, 0.778], [11.818, 8.145, 7.707], [8.843, 12.006, 10.248], [12.786, 12.999, 10.24], [5.76, 10.142, 11.283], [9.776, 1.923, 1.909], [9.184, 8.363, 10.547], [6.777, 3.097, 3.983], [2.77, 12.708, 10.406], [12.479, 5.183, 6.63], [8.922, 3.235, 12.507], [2.292, 1.274, 4.496], [8.706, 5.692, 7.365]]}}, "run_times": ["melt and quench on a learned NEP in LAMMPS, and an anneal on PET-MAD-S 1.6, 6 runs (97 to 103 atoms): 1,225 to 1,301 s each on 4 vCPUs (AMD EPYC).", "r²SCAN+rVV10 relaxation in VASP, 6 runs (97 to 103 atoms): 546 to 1,501 s each on 16 vCPUs (AMD EPYC, Intel Xeon).", "r²SCAN response to a field in VASP, 4 runs (97 to 103 atoms): 1,137 to 3,292 s each on 16 vCPUs (AMD EPYC, Intel Xeon).", "r²SCAN+rVV10 force constants in VASP, 4 runs (97 to 103 atoms): 464 to 657 s each on 16 vCPUs (AMD EPYC).", "r²SCAN+rVV10 elastic constants in VASP, 6 runs (97 to 103 atoms): 618 to 1,069 s each on 16 vCPUs (AMD EPYC, Intel Xeon).", "HSE06 levels in VASP, 4 runs (97 to 103 atoms): 196 to 247 s each on 16 vCPUs (AMD EPYC).", "r²SCAN optical spectrum in VASP, 4 runs (97 to 103 atoms): 357 to 620 s each on 16 vCPUs (AMD EPYC, Intel Xeon)."]}